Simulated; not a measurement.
{"film": "amorphous InGaZnO₄ of low density (5.53 g/cm³)", "defect": "one added O", "series": "Added O atoms in amorphous InGaZnO₄ of low density (5.53 g/cm³), from site to site", "method": "Plane-wave PAW DFT in our DFT code, at the one k-point (¼, ¼, ¼) and at the film's own fixed lattice. r²SCAN found the structures, with the middle of a smooth cutoff at 330 eV in the searches and then at 540 eV. HSE06, DD-PBE0 and HISS are single points at those structures, at 510 eV. DD-PBE0 has 1/ε∞ = 0.292 of exact exchange, by the film's calculated ε∞, and HISS is a double range-separated hybrid. An even number of electrons was relaxed without spin, and then tested for a lower magnetic state in r²SCAN, but in the hybrids only at a peroxide's saddles with a narrow gap. \"HSE06, relaxed\" is no single point, but has each structure converged again in HSE06. At each charge DFT relaxed starting structures about the site. Where a first round of those gave a form of the wanted sort, with an even number of electrons, a learned potential proposed more. The lowest form of that sort was taken, which needn't be the lowest in the cell. Where hops were searched, it then settled, step by step, into any lower minimum that it reaches with its charge kept, either over less than 0.2 eV or, if that minimum is no hop away, by a way no higher than its lowest hop. The film wasn't annealed about it. At −2 the added O is an oxide ion like the rest, and is taken to be the one that is left over when all O are matched to the perfect film's sites by the least movement. At 0 two O are bonded, as a peroxide. The first starts lay within about 3.5 Å of the chosen O, and were followed wherever they relaxed to. The charge −1, which has one hole within 4.2 Å of the added O, was searched from their forms. A single hole counts as trapped if two atoms have at least 0.45 of its spin in r²SCAN, by Hirshfeld's moments. r²SCAN tends to spread a hole, and to distort the film too little about it. It may find none where a hybrid would, and the hybrids' single points may bind one too weakly. That, or a missed form, would make the correlation energy U too low. So a hole was also relaxed in HSE06 directly, with the metals pushed back from one O near the defect, and the spin set there. It began from r²SCAN's lowest minimum, or from the form with no hole, and r²SCAN's starts may include its result. In \"HSE06, relaxed\", levels and comparisons between sites take the lower of the two forms, unless that hole went over 4.2 Å away. Where it's over 0.1 eV the lower, those comparisons leave out the other methods' values that involve this charge, as a film's means always do. They leave out those values in every method where HSE06's hole didn't stay at the defect, and r²SCAN's lies over 0.2 eV above one that spread or went elsewhere. A formation energy has the Fermi level at the same method's conduction edge, counts O from ½O₂ at rest, and has Kumagai and Oba's correction for a charge's images. A level (q/q′) is the Fermi level at which those charges' lowest forms tie. Unless they say otherwise, levels are counted from the same method's conduction edge in the perfect cell, with its atoms at rest, so a positive one is in the band. The valence edge is that cell's highest filled level, and a level under it means that the holes would rather be in the band. Two charges' forms may lie at different places, and what is calculated from both then includes the energy of that move. The edges are from a 2×2×2 mesh through Γ. Electrons that spread over more than a quarter of the atoms are the band's, and give no value. Atoms' charges and spins, lengths and harmonic wavenumbers are r²SCAN's, the last with all but the defect's own atoms held. A free energy adds the ideal gases, those atoms' modes and an O₂'s spin states, less the chosen O's three modes for each O of the film that those atoms include or replace, and no other change in the film's vibrations or edges. To see whether the glass itself had relaxed, each of r²SCAN's forms was undone and relaxed, which can miss a gain. A form one hop away wasn't, and may include one. It's the end of a hop that was recorded, and others may end lower. In, Ga and Zn count as bonded to O, F or N within 2.65, 2.35 and 2.5 Å, and to Cl within 0.35 more. Two anions are bonded within 2.1 Å, or 2.3 with Cl. A metal's count of O leaves out an added O₂. Its bond to O is broken or made if it passes that length by 0.15 Å on both sides. Coordinates are in Å from the middle of the defect's anions, or from the O that has most of a lone hole, as are a form's distances to the chosen site and to other forms. The film's change leaves out any atom that is added or taken out, with its bonds.", "film's_making": "The film is modelled by 8 cubic, periodic and stoichiometric cells of 168 atoms, with no surface and no hydrogen of their own. A learned potential cooled each from a melt, at 10 K/ps from 1,900 to 700 K, in a swollen box that it then released, which left it less dense, with wider voids. r²SCAN relaxed the cells to zero pressure, though a cube keeps a shear stress of about 1 GPa, and aged them: it put a vacancy (neutral, and +2) or a proton at each O, or a hydride beside each metal atom, relaxed, undid that and relaxed again, and kept any form that was over 0.04 eV lower with no O–O or metal–metal bond. A wider search can still find lower ones. A sputtered or ALD film isn't made so, and its structure may differ.", "known_errors": "At 30 sites of ten such defects in three compositions, r²SCAN's search was repeated with up to twice the starts and other random shakes. Of their 55 forms, 51 kept their energy within 0.05 eV. The other four differed by 0.3 to 0.5 eV (20 to 35% of r²SCAN's mean gap), two each way, so a search can miss a lower form. In cells four times as large, relaxed again in r²SCAN at the lower cutoff and with no new search, 55 formation energies moved by 0.13 eV, and 39 levels by 0.12 (root mean squares; both about 9% of that gap). Those of charged added O, of two holes and of two trapped electrons moved by up to 0.5. At the same structures, 16 r²SCAN levels differed in VASP by 0.04 eV, and 47 formation energies by 0.08 (root mean squares; 3 and 6% of that gap). From each method's conduction edge, 27 two-electron levels of added O, and of N, F or Cl in an O's place, lay on average 0.60 eV higher in r²SCAN than in the RPA with G₀W₀'s edge, and 0.42 higher in HSE06 (20 and 14% of G₀W₀'s gap). DD-PBE0's and HISS's differed from the RPA's by 2 and 4% of it (root mean squares).", "lab_check": "No energy or level of this defect in an amorphous film was compared with a measurement, so those and their trends with composition are unchecked. We found no sound measured energy of a peroxide of In, Ga or Zn. In crystals, the enthalpies of making Li₂O₂, SrO₂ and BaO₂ from their metals' oxides and O₂ were compared with measured ones, at 298 K and with r²SCAN's harmonic modes. HSE06's were too high by 0.29 eV for each added O (a root mean square; 49% of their size), which misses our bar of 0.2 eV, DD-PBE0's by 49%, HISS's by 41% and r²SCAN's by 27%. HSE06's changes between metals were off by 17% of the measured changes, within our bar of 50%. HSE06's gap of amorphous InGaZnO₄ is 21% under measured ones, and DD-PBE0's and HISS's are 8 to 9% over.", "cell": {"atoms": "In24 Ga24 Zn24 O96", "side_Å": 13.11, "film's_density_g/cm³": 5.53}, "site": "cell 1, site 145, an O that was chosen at random, apart from its cell's others", "cell's_gap_eV": {"r²SCAN": 1.36, "HSE06": 2.53, "DD-PBE0": 3.64, "HISS": 3.42, "HSE06, relaxed": 2.61}, "calculated_static_permittivity_in_the_correction": 11.0, "charges": [{"charge": "0", "starting_structures": "39", "it_is": "a peroxide ion", "bonds": ["O–O at 1.505 Å"], "its_anions": [{"atom": "O", "its_metals_(and_how_many_O_each_has)": "Zn at 2.09 Å (5 O), In at 2.12 Å (5 O)", "Bader_charge_e": -0.68}, {"atom": "O", "its_metals_(and_how_many_O_each_has)": "Zn at 2.14 Å (5 O), In at 2.15 Å (6 O)", "Bader_charge_e": -0.69}], "from_the_chosen_site_Å": 3.45, "film's_change": {"furthest_move": "O by 0.85 Å", "move_over_0.5_Å": "1 O", "bonds_broken": "1 In–O"}, "atoms_within_3.5_Å_xyz": "O -0.64 -0.31 0.25; O 0.64 0.31 -0.25; Zn 0.55 0.20 1.89; In -2.47 0.68 -0.13; In 0.46 2.09 -1.43; O 0.42 2.12 2.04; O 2.14 -1.00 2.04; O -1.63 2.39 -1.23; O 0.92 0.81 -3.11; Zn 3.07 -1.36 0.33", "its_own_atoms'_wavenumbers_cm⁻¹": [857, 448, 377, 266, 196, 181], "highest_filled_Kohn–Sham_level,_where_it's_over_the_valence_edge_and_lies_at_the_defect,_from_the_conduction_edge_eV": {"r²SCAN": -1.11, "HSE06": -2.31, "DD-PBE0": -3.44, "HSE06, relaxed": -2.2}, "formation_energy_eV": {"r²SCAN": 0.78, "HSE06": 0.9, "DD-PBE0": 0.89, "HISS": 0.84, "HSE06, relaxed": 0.9}, "to_add_for_a_free_energy_eV": {"against": "0.2 bar of O₂"}}, {"charge": "−1", "starting_structures": "9, of which 8 spread the hole over many atoms", "no_form_in_r²SCAN": "Its form didn't keep its charge in place at the full cutoff.", "the_hole_as_it_relaxed_in_HSE06_directly,_with_that_method's_lengths_and_spins": {"its_anions": [{"atom": "O", "its_metals_(and_how_many_O_each_has)": "Ga at 1.86 Å (5 O), Zn at 1.94 Å (5 O), In at 2.05 Å (5 O)", "spin": 0.05}], "atoms_with_at_least_0.1_of_the_hole's_spin": [{"atom": "O", "its_metals_(and_how_many_O_each_has)": "Zn at 1.95 Å (4 O), Ga at 1.99 Å (5 O), Zn at 2.03 Å (5 O)", "spin": 0.33, "is_the_defect's_own_atom": false}, {"atom": "O", "its_metals_(and_how_many_O_each_has)": "Zn at 1.96 Å (5 O), Zn at 2.02 Å (4 O), Zn at 2.10 Å (4 O), In at 2.15 Å (6 O)", "spin": 0.26, "from_the_first_Å": 2.79, "is_the_defect's_own_atom": false}, {"atom": "Zn", "spin": 0.11, "from_the_first_Å": 2.03, "is_the_defect's_own_atom": false}, {"atom": "O", "its_metals_(and_how_many_O_each_has)": "Ga at 1.90 Å (5 O), Zn at 1.92 Å (5 O), In at 2.08 Å (5 O)", "spin": 0.11, "from_the_first_Å": 2.61, "is_the_defect's_own_atom": false}], "from_the_chosen_site_Å": 4.78, "from_the_other_charges'_forms_Å": {"0": 2.4, "−2": 0.2}, "film's_change": {"furthest_move": "Ga by 1.08 Å", "move_over_0.5_Å": "2 Ga, 11 O and 1 In", "bonds_broken": "4 In–O and 4 Ga–O", "bonds_made": "3 In–O, 1 Ga–O and 2 Zn–O"}, "formation_energy_eV": {"HSE06, relaxed": -0.26}}}, {"charge": "−2", "starting_structures": "57", "it_is": "an oxide ion", "its_anions": [{"atom": "O", "its_metals_(and_how_many_O_each_has)": "Ga at 1.89 Å (5 O), Zn at 1.91 Å (5 O), In at 2.09 Å (5 O)", "Bader_charge_e": -1.3}], "from_the_chosen_site_Å": 4.9, "film's_change": {"furthest_move": "Ga by 1.13 Å", "move_over_0.5_Å": "2 Ga, 11 O and 1 In", "bonds_broken": "3 In–O and 4 Ga–O", "bonds_made": "2 In–O, 1 Ga–O and 2 Zn–O"}, "atoms_within_3.5_Å_xyz": "O 0.00 0.00 0.00; Ga 0.48 -0.28 -1.80; Zn 0.64 -1.52 0.97; In -1.73 1.15 -0.24; O 1.57 -1.77 -1.14; O -1.29 0.52 -2.31; O -0.47 2.85 -0.49; O 1.88 1.01 -2.02; O -2.86 -0.34 0.83; O 2.60 -1.01 1.24; O -0.32 -1.25 2.81; In 1.58 2.64 -0.78; Zn -1.95 -0.15 2.56", "its_own_atoms'_wavenumbers_cm⁻¹": [627, 521, 246], "formation_energy_eV": {"r²SCAN": -1.73, "HSE06": -1.95, "DD-PBE0": -2.92, "HISS": -2.97, "HSE06, relaxed": -2.02}, "of_which_the_images'_correction_in_r²SCAN_eV": 0.47, "to_add_for_a_free_energy_eV": {"against": "0.2 bar of O₂"}}], "between_the_charges'_forms_in_r²SCAN_Å": {"0 and −2": 2.5}, "levels_from_the_conduction_edge_eV": {"(0/−2)": {"r²SCAN": -1.26, "HSE06": -1.43, "DD-PBE0": -1.9, "HISS": -1.91, "HSE06, relaxed": -1.46}, "(0/−1)": {"HSE06, relaxed": -1.16}, "(−1/−2)": {"HSE06, relaxed": -1.76}}, "those_levels_over_the_valence_edge_eV": {"(0/−2)": {"r²SCAN": 0.1, "HSE06": 1.11, "DD-PBE0": 1.74, "HISS": 1.51, "HSE06, relaxed": 1.15}, "(0/−1)": {"HSE06, relaxed": 1.45}, "(−1/−2)": {"HSE06, relaxed": 0.85}}, "correlation_energy_U,_the_second_electron's_level_less_the_first's_eV": {"HSE06, relaxed": -0.6}, "stablest_of_these_charges_at_the_conduction_edge,_before_any_hop": {"r²SCAN": "−2", "HSE06": "−2", "DD-PBE0": "−2", "HISS": "−2", "HSE06, relaxed": "−2"}, "those_methods_agree_on_it": true, "note_on_the_runs": "A run of rough relaxations has up to four, with the time of all and the steps of the longest.", "run_times": ["rough r²SCAN relaxations of a search, in our DFT code, 40 runs (168 to 169 atoms): 122 to 2,307 s each on 4 vCPUs (AMD EPYC, Intel Xeon).", "relaxations with a learned potential, and not DFT, 2 runs (169 atoms): 7 to 8 s each on one shared H100.", "r²SCAN relaxation and single point, in our DFT code, 4 runs (168 to 169 atoms): 517 to 1,242 s each on 8 vCPUs (AMD EPYC, Intel Xeon).", "single points in HSE06, DD-PBE0, HISS, with the search for lower states, in our DFT code, 3 runs (169 atoms): 42 to 234 s each on one H100.", "HSE06 relaxation and single point, in our DFT code, 4 runs (169 atoms): 24 to 90 s each on one H100.", "r²SCAN force constants by finite differences, in our DFT code, 3 runs (168 to 169 atoms): 297 to 1,444 s each on 8 vCPUs (AMD EPYC, Intel Xeon).", "the molecule O₂ in each method, in our DFT code (2 atoms): 229 s on 8 vCPUs (AMD EPYC).", "rough r²SCAN relaxations of a search, in our DFT code (168 atoms): 42 s on 8 vCPUs (AMD EPYC).", "r²SCAN relaxation and single point, in our DFT code (168 atoms): 12 s on one H200.", "single points in HSE06, DD-PBE0, HISS, with the search for lower states, in our DFT code (168 atoms): 39 s on one H200.", "HSE06 relaxation and single point, in our DFT code (168 atoms): 20 s on one H200.", "single points in r²SCAN, HSE06, DD-PBE0, HISS, with the search for lower states, in our DFT code (168 atoms): 120 s on one H200.", "single points in HSE06, with the search for lower states, in our DFT code (168 atoms): 39 s on one H200."]}